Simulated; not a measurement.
{"formula": "Nb6FeIr", "space_group": "Pm-3", "property": "orbital make-up of the electronic states", "method": {"name": "r²SCAN, with Löwdin's projections of the states", "program": "our DFT code", "known_error": "In our tests on 61 crystals, our DFT code and VASP agreed within 0.05 eV on a centre and 1 point on a share nine times in ten, but another choice of orbitals often changes a share by 10 to 60% of itself, and typically moves a centre by 0.1 eV, or by 0.3 for an early metal's d and 0.7 for a metal's p."}, "notes": ["Our DFT code projects the states on free atoms' orbitals, made orthogonal by Löwdin's method, and our own script averages over energy, so counts and shares are approximate.", "A shell's centre is the mean energy of the middle 80% of its filled states, over all its element's atoms, and its marks are the means around their 10% and 90% points. Its count includes its share of the bonds, so a formally empty shell has one too.", "Energies are from the Fermi level, and states are counted down to −12 eV, or −17 for Nb 4d. A shell may have gaps between its marks, so its centre is a mean and needn't be a level. Weight in a distant band can pull a mark far out, and the centre too.", "Densities of states are of both spins, and are converged to about 5%, except beside narrow peaks and in dips. Those at the Fermi level are averaged over about 0.1 eV, so beside a steep edge they take in its tail.", "The rest of the states lies in shells that aren't named, such as most elements' outer s, or in no orbital, as between the atoms. Most metals' empty p shells aren't projected on, so their neighbours' counts and shares take in part of that weight.", "These states are calculated without spin–orbit coupling, which would split Ir 5d.", "The remaining notes are on the crystal's structure and ground state.", "r²SCAN puts the magnetic metals Cr, Fe and Co too low in energy beside many of their compounds, so one that has been made can seem unstable, most of all where that element is among its competing phases.", "r²SCAN can give a metal moments that are too large, or that the real one lacks, and can choose the wrong order."], "structure": {"cell": {"a": 5.129}, "sites": [["Nb", "6f", 0.2492, 0, 0.5], ["Fe", "1a", 0, 0, 0], ["Ir", "1b", 0.5, 0.5, 0.5]], "relaxed_in": "r²SCAN", "starting_structure": "a calculated one, made by putting other elements into a structure from the Materials Project or the Crystallography Open Database and relaxing it with the learned potential PET-OMat"}, "values": {"filled_shells": {"Nb 4d": {"electrons_per_atom": 4.3, "centre_eV": -2.18, "lower_mark_eV": -4.4, "upper_mark_eV": -0.6}, "Fe 3d": {"electrons_per_atom": 6.6, "centre_eV": -2.63, "lower_mark_eV": -3.8, "upper_mark_eV": -0.7}, "Ir 5d": {"electrons_per_atom": 7.8, "centre_eV": -3.53, "lower_mark_eV": -4.5, "upper_mark_eV": -1.6}}, "states_at_the_fermi_level_per_eV_per_atom": 0.84, "mean_states_per_eV_per_atom_in_ranges_from_the_fermi_level": {"−1.5 to 0 eV": 1.04, "−0.3 to 0 eV": 0.7, "0 to 0.3 eV": 0.71, "0 to 1.5 eV": 0.89}, "shares_at_the_fermi_level_percent": {"Nb 4d": 68, "Fe 3d": 14, "Ir 5d": 5, "the rest": 12}, "states_at_the_fermi_level_per_eV_per_atom_of_its_element": {"Nb 4d": 0.77, "Fe 3d": 0.97, "Ir 5d": 0.32}}, "ground_state": {"method": "r²SCAN", "program": "our DFT code", "energy_above_hull_meV_per_atom": 11, "magnetic_order": "antiferromagnetic"}, "notes_on_the_results": {"notes": ["Within 1.5 eV of the Fermi level the density of states, per eV and atom and averaged over about 0.1 eV, is highest (1.46) at the lower end of that range. Within 1.5 eV of the Fermi level it is lowest (0.56) at −0.30 eV."]}, "run_times": {"this_property": ["Our DFT code, r²SCAN single point with density of states (16 atoms, 6×6×6 k-mesh, 11×11×11 k-mesh for the density of states, spin-polarised): 38 s on 16 vCPUs (AMD EPYC)."]}}